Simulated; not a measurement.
{"formula": "RbMnAsCl6", "space_group": "P312", "property": "relaxed structure and formation energy", "method": {"name": "r²SCAN+U+rVV10 (U = 1.7 eV on Mn)", "program": "dft", "known_error": "On oxides and halides with a U in our tests, it missed measured formation enthalpies by 0.03 eV per atom and volumes by 2% on average. Its competing phases and elements may have used any of our builds. Put on one zero, their energies agreed within 0.13 meV per atom in nine of ten, but about one magnetic run in fifty ended in another state."}, "notes": ["A learned potential took the relaxation's first steps, and DFT finished it. No distortion of lower symmetry was looked for, except any that an order of spins or orbitals brings, so the crystal may be unstable against one.", "The hull is built from a list of measured and predicted phases of these elements, in the same method. Most of those were relaxed by a learned potential and then loosely by DFT, which in a few left the potential's cell as it was.", "The energies of the metals with a U, and of O₂, F₂ and Cl₂, each have a shift that is fitted to measured formation enthalpies.", "The formation energy is relative to bcc Rb, Mn's fitted energy, grey As and Cl₂'s fitted energy.", "Our list of phases has no other structure of this formula, so none was compared.", "Its gap is called direct or indirect in the zone of the magnetic cell, which is twice as large as the crystal's primitive cell and folds its bands.", "In our tests on five chlorides and bromides, the gap in r²SCAN with a U was up to 1.5 eV too narrow.", "r²SCAN+U+rVV10 can choose the wrong magnetic order, or give one to a crystal that really has none."], "caution": "Some of these results are doubtful; see the notes after them.", "values": {"formation_energy_eV_per_atom": -1.376, "energy_above_hull_meV_per_atom": 63, "band_gap_eV": 3.71, "gap_is_direct": true, "least_direct_gap_eV": 3.71, "density_g_per_cm3": 2.68, "volume_Å3_per_atom": 29.44, "magnetic_order": "antiferromagnetic", "kind_of_order_is_decided_in_this_method": false, "net_moment_μB_per_formula_unit": 0.0, "dimensions_of_bonding": 3, "is_polar": false, "nearest_neighbours_Å": {"As–Cl": 2.5, "Mn–Cl": 2.53, "Rb–Cl": 3.23}, "neighbours": {"Rb": "6 Cl at 3.23 Å [RbCl₆ octahedron, angles 80 to 100°]", "Mn": "6 Cl at 2.53 Å [MnCl₆ octahedron, angles 83 to 96°]", "As": "6 Cl at 2.50 Å [AsCl₆ octahedron, angles 84 to 96°]", "Cl": "1 As at 2.50 Å, 1 Mn at 2.53 Å (As–Cl–Mn 97°) and 1 Rb at 3.23 Å"}, "lowest_mixture_of_other_formulas": [{"formula": "RbMnCl3", "space_group": "P6_3/mmc", "share_of_atoms": 0.556, "formation_energy_eV_per_atom": -1.933, "structure_is_from": "the Materials Project"}, {"formula": "AsCl3", "space_group": "P2_12_12_1", "share_of_atoms": 0.444, "formation_energy_eV_per_atom": -0.821, "structure_is_from": "the Materials Project"}], "energy_above_that_mixture_meV_per_atom": 63}, "structure": {"cell": {"a": 6.519, "c": 7.198}, "sites": [["Rb", "1a", 0, 0, 0], ["Mn", "1d", "1/3", "2/3", 0.5], ["As", "1f", "2/3", "1/3", 0.5], ["Cl", "6l", 0.3711, 0.0036, 0.7003]], "relaxed_in": "r²SCAN+U+rVV10 (U = 1.7 eV on Mn)", "before_relaxation": {"source": "a calculated one from the Alexandria database", "space_group": "P312", "cell": {"a": 6.635, "c": 7.358}, "sites": [["Rb", "1a", 0, 0, 0], ["Mn", "1d", "1/3", "2/3", 0.5], ["As", "1f", "2/3", "1/3", 0.5], ["Cl", "6l", 0.3767, 0.0019, 0.6961]]}}, "notes_on_the_results": {"notes": ["The lowest orders that were compared lie within 1 meV per magnetic atom of each other, so in this method the crystal would order only below about 10 K, if at all, unless other pairs of spins couple more strongly.", "Through its 6 Cl, Mn shares edges with 3 As. Through its 6 Cl, As shares edges with 3 Mn. That count leaves out Rb.", "The magnetic order is undecided, since the lowest states are too close to rank with confidence.", "Occupations of the d shells' natural orbitals, out of 1 for each spin, with U = 1.7 eV on Mn: Mn, majority 1.00 × 3, 0.99 × 2 and minority 0.09 × 2, 0.03 × 2, 0.02."]}, "run_times": {"relaxation_and_ground_state": ["The learned potential PET-OMat, first guess at the structure, which DFT may not use (9 atoms): 10 s on 4 vCPUs (AMD EPYC).", "r²SCAN+U+rVV10 single point, 3 runs (spin-polarised): from 14 s (9 atoms, 4×4×4 k-mesh, light settings) to 21 s (18 atoms, 32 k-points, light settings) on 4 vCPUs (Intel Xeon), summing to 50 s.", "r²SCAN+U+rVV10 single point, 4 runs (spin-polarised): from 10 s (18 atoms, 32 k-points, light settings) to 33 s (18 atoms, 96 k-points) on 16 vCPUs (Intel Xeon), summing to 69 s.", "r²SCAN+U+rVV10 relaxation (9 atoms, 4×4×4 k-mesh, spin-polarised, 5 steps): 12 s on 16 vCPUs (Intel Xeon).", "r²SCAN+U+rVV10 single point with band energies, 3 runs (18 atoms, 96 k-points, spin-polarised): from 46 s (bands at 38 k-points) to 64 s (bands at 30 k-points) on 16 vCPUs (Intel Xeon), summing to 2.9 min.", "Together these used 72 vCPU-minutes."]}}